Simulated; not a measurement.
{"formula": "C13H18N4O2S", "space_group": "P-1", "property": "electric field gradients and quadrupole couplings", "method": {"name": "r²SCAN+rVV10", "program": "dft", "known_error": "In our tests on 74 crystals, 83 quadrupole couplings of various elements lay typically 10% from the measured ones, and within 25% four times in five, though small ones can be far off."}, "notes": ["The gradients are for atoms at rest. Vzz is the tensor's principal value of largest size. A coupling is the size of eQVzz/h, for the isotope's tabulated quadrupole moment Q (Stone, IAEA, INDC(NDS)-0833, 2021). A site's number counts its element's sites in the structure's order.", "Our tests had no ²H, and no ¹⁴N in a molecule. Where water or a CH₃, NH₃ or NH₄ group turns, a measured coupling is an average, and can be far smaller.", "The remaining notes are on the crystal's structure and ground state.", "In a crystal of molecules, the gap in r²SCAN+rVV10 was typically 35 to 45% narrower than by G₀W₀ in our tests."], "structure": {"cell": {"a": 7.439, "b": 9.208, "c": 11.617, "alpha": 80.27, "beta": 71.31, "gamma": 72.91}, "sites": [["C", "2i", 0.0315, 0.2864, 0.4481], ["C", "2i", 0.0762, 0.3206, 0.5464], ["C", "2i", 0.0662, 0.6668, 0.3414], ["C", "2i", 0.1542, 0.7345, 0.5382], ["C", "2i", 0.1909, 0.7879, 0.64], ["C", "2i", 0.187, 0.9518, 0.6317], ["C", "2i", 0.2396, 0.0378, 0.1277], ["C", "2i", 0.244, 0.4637, 0.8464], ["C", "2i", 0.2476, 0.9262, 0.0515], ["C", "2i", 0.2509, 0.6863, 0.3251], ["C", "2i", 0.2784, 0.4507, 0.0504], ["C", "2i", 0.2947, 0.7213, 0.4239], ["C", "2i", 0.3582, 0.266, 0.3214], ["H", "2i", 0.0296, 0.6449, 0.2638], ["H", "2i", 0.0449, 0.023, 0.623], ["H", "2i", 0.0973, 0.1215, 0.144], ["H", "2i", 0.1556, 0.4023, 0.1022], ["H", "2i", 0.2205, 0.3335, 0.5364], ["H", "2i", 0.2106, 0.5088, 0.6738], ["H", "2i", 0.2131, 0.9799, 0.7115], ["H", "2i", 0.2365, 0.6458, 0.9256], ["H", "2i", 0.2611, 0.9812, 0.2145], ["H", "2i", 0.2897, 0.5325, 0.1036], ["H", "2i", 0.3538, 0.0973, 0.0819], ["H", "2i", 0.2973, 0.9803, 0.5493], ["H", "2i", 0.3669, 0.3789, 0.3326], ["H", "2i", 0.3599, 0.6782, 0.2366], ["H", "2i", 0.4173, 0.1828, 0.3876], ["H", "2i", 0.4132, 0.3587, 0.0337], ["H", "2i", 0.4421, 0.2347, 0.2296], ["H", "2i", 0.4464, 0.2569, 0.6713], ["O", "2i", 0.1603, 0.2657, 0.3355], ["O", "2i", 0.4696, 0.7455, 0.4149], ["N", "2i", 0.2231, 0.5545, 0.7437], ["N", "2i", 0.2178, 0.7047, 0.7365], ["N", "2i", 0.2501, 0.5312, 0.9368], ["N", "2i", 0.2553, 0.836, 0.9909], ["S", "2i", 0.2595, 0.2752, 0.8528]], "relaxed_in": "r²SCAN+rVV10", "starting_structure": "a measured one from the Crystallography Open Database"}, "values": {"sites": {"C1": {"Vzz_1e21_V_per_m2": -3.33, "asymmetry": 0.11}, "C2": {"Vzz_1e21_V_per_m2": 1.4, "asymmetry": 0.45}, "C3": {"Vzz_1e21_V_per_m2": 3.3, "asymmetry": 0.02}, "C4": {"Vzz_1e21_V_per_m2": -0.61, "asymmetry": 0.32}, "C5": {"Vzz_1e21_V_per_m2": 2.44, "asymmetry": 0.5}, "C6": {"Vzz_1e21_V_per_m2": 0.85, "asymmetry": 0.54}, "C7": {"Vzz_1e21_V_per_m2": 2.1, "asymmetry": 0.07}, "C8": {"Vzz_1e21_V_per_m2": 2.26, "asymmetry": 0.74}, "C9": {"Vzz_1e21_V_per_m2": -4.06, "asymmetry": 0.0}, "C10": {"Vzz_1e21_V_per_m2": 1.41, "asymmetry": 0.5}, "C11": {"Vzz_1e21_V_per_m2": 3.28, "asymmetry": 0.03}, "C12": {"Vzz_1e21_V_per_m2": -3.41, "asymmetry": 0.1}, "C13": {"Vzz_1e21_V_per_m2": 4.67, "asymmetry": 0.06}, "H1": {"Vzz_1e21_V_per_m2": 2.8, "asymmetry": 0.07, "isotope": "2H", "quadrupole_coupling_size_MHz": 0.194, "highest_NQR_line_MHz": 0.149}, "H2": {"Vzz_1e21_V_per_m2": 2.76, "asymmetry": 0.03, "isotope": "2H", "quadrupole_coupling_size_MHz": 0.191, "highest_NQR_line_MHz": 0.145}, "H3": {"Vzz_1e21_V_per_m2": 2.71, "asymmetry": 0.03, "isotope": "2H", "quadrupole_coupling_size_MHz": 0.187, "highest_NQR_line_MHz": 0.142}, "H4": {"Vzz_1e21_V_per_m2": 2.74, "asymmetry": 0.07, "isotope": "2H", "quadrupole_coupling_size_MHz": 0.19, "highest_NQR_line_MHz": 0.145}, "H5": {"Vzz_1e21_V_per_m2": 2.88, "asymmetry": 0.11, "isotope": "2H", "quadrupole_coupling_size_MHz": 0.199, "highest_NQR_line_MHz": 0.155}, "H6": {"Vzz_1e21_V_per_m2": 3.47, "asymmetry": 0.2, "isotope": "2H", "quadrupole_coupling_size_MHz": 0.24, "highest_NQR_line_MHz": 0.191}, "H7": {"Vzz_1e21_V_per_m2": 2.78, "asymmetry": 0.02, "isotope": "2H", "quadrupole_coupling_size_MHz": 0.192, "highest_NQR_line_MHz": 0.145}, "H8": {"Vzz_1e21_V_per_m2": 3.13, "asymmetry": 0.17, "isotope": "2H", "quadrupole_coupling_size_MHz": 0.217, "highest_NQR_line_MHz": 0.172}, "H9": {"Vzz_1e21_V_per_m2": 2.78, "asymmetry": 0.03, "isotope": "2H", "quadrupole_coupling_size_MHz": 0.192, "highest_NQR_line_MHz": 0.146}, "H10": {"Vzz_1e21_V_per_m2": 2.81, "asymmetry": 0.07, "isotope": "2H", "quadrupole_coupling_size_MHz": 0.194, "highest_NQR_line_MHz": 0.149}, "H11": {"Vzz_1e21_V_per_m2": 2.77, "asymmetry": 0.06, "isotope": "2H", "quadrupole_coupling_size_MHz": 0.191, "highest_NQR_line_MHz": 0.146}, "H12": {"Vzz_1e21_V_per_m2": 2.78, "asymmetry": 0.02, "isotope": "2H", "quadrupole_coupling_size_MHz": 0.192, "highest_NQR_line_MHz": 0.145}, "H13": {"Vzz_1e21_V_per_m2": 2.67, "asymmetry": 0.08, "isotope": "2H", "quadrupole_coupling_size_MHz": 0.185, "highest_NQR_line_MHz": 0.142}, "H14": {"Vzz_1e21_V_per_m2": 2.87, "asymmetry": 0.09, "isotope": "2H", "quadrupole_coupling_size_MHz": 0.198, "highest_NQR_line_MHz": 0.153}, "H15": {"Vzz_1e21_V_per_m2": 2.72, "asymmetry": 0.09, "isotope": "2H", "quadrupole_coupling_size_MHz": 0.188, "highest_NQR_line_MHz": 0.145}, "H16": {"Vzz_1e21_V_per_m2": 2.69, "asymmetry": 0.08, "isotope": "2H", "quadrupole_coupling_size_MHz": 0.186, "highest_NQR_line_MHz": 0.143}, "H17": {"Vzz_1e21_V_per_m2": 2.77, "asymmetry": 0.08, "isotope": "2H", "quadrupole_coupling_size_MHz": 0.191, "highest_NQR_line_MHz": 0.147}, "H18": {"Vzz_1e21_V_per_m2": 2.92, "asymmetry": 0.14, "isotope": "2H", "quadrupole_coupling_size_MHz": 0.202, "highest_NQR_line_MHz": 0.159}, "O1": {"Vzz_1e21_V_per_m2": 17.2, "asymmetry": 0.68, "isotope": "17O", "quadrupole_coupling_size_MHz": 10.6, "highest_NQR_line_MHz": 2.97}, "O2": {"Vzz_1e21_V_per_m2": 14.7, "asymmetry": 0.65, "isotope": "17O", "quadrupole_coupling_size_MHz": 9.1, "highest_NQR_line_MHz": 2.55}, "N1": {"Vzz_1e21_V_per_m2": -10.1, "asymmetry": 0.41, "Vzz_axis": "at 90° to the line to its nearest atom, an H", "isotope": "14N", "quadrupole_coupling_size_MHz": 4.97, "highest_NQR_line_MHz": 4.24}, "N2": {"Vzz_1e21_V_per_m2": -10.2, "asymmetry": 0.5, "Vzz_axis": "at 43° to its shortest bond (to C)", "isotope": "14N", "quadrupole_coupling_size_MHz": 5.04, "highest_NQR_line_MHz": 4.41}, "N3": {"Vzz_1e21_V_per_m2": -7.22, "asymmetry": 0.43, "Vzz_axis": "at 89° to the line to its nearest atom, an H", "isotope": "14N", "quadrupole_coupling_size_MHz": 3.57, "highest_NQR_line_MHz": 3.06}, "N4": {"Vzz_1e21_V_per_m2": -7.46, "asymmetry": 0.02, "Vzz_axis": "towards a neighbouring C", "isotope": "14N", "quadrupole_coupling_size_MHz": 3.69, "highest_NQR_line_MHz": 2.79}, "S": {"Vzz_1e21_V_per_m2": 21.5, "asymmetry": 0.54, "isotope": "33S", "quadrupole_coupling_size_MHz": 36.1, "highest_NQR_line_MHz": 18.9}}}, "ground_state": {"method": "r²SCAN+rVV10", "program": "dft", "energy_above_hull_meV_per_atom": 223, "magnetic_order": "none"}, "notes_on_the_results": {"notes": ["By Löwdin's projections, N1's p orbital along the axis of Vzz holds 1.62 electrons, and the two across it 1.17 each on average; N2's p orbital along the axis of Vzz holds 1.57 electrons, and the two across it 1.11 each on average; N4's p orbital along the axis of Vzz holds 1.49 electrons, and the two across it 1.14 each on average. These counts move charge from anions to cations, so they compare only between sites with like neighbours, and to about 0.03 electron. In our tests such counts followed large changes of a gradient, but not always those of about 10%.", "The remaining notes are on the crystal's structure and ground state.", "Its volume ends 7% smaller than in the measured structure from which it began. The calculation leaves out thermal and zero-point expansion."]}, "run_times": {"this_property": ["r²SCAN+rVV10 single point with electric field gradients (76 atoms, 60 k-points): 49 s on 16 vCPUs (Intel Xeon).", "r²SCAN+rVV10 single point (76 atoms, 60 k-points): 72 s on 16 vCPUs (Intel Xeon).", "Together these used 32 vCPU-minutes."]}}